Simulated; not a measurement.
{"formula": "Y2In3Ge3", "space_group": "Pmmm", "property": "electric field gradients and quadrupole couplings", "method": {"name": "r²SCAN", "program": "dft", "known_error": "In our tests on 74 crystals, 83 quadrupole couplings of various elements lay typically 10% from the measured ones, and within 25% four times in five, though small ones can be far off."}, "notes": ["The gradients are for atoms at rest. Vzz is the tensor's principal value of largest size. A coupling is the size of eQVzz/h, for the isotope's tabulated quadrupole moment Q (Stone, IAEA, INDC(NDS)-0833, 2021). A site's number counts its element's sites in the structure's order.", "Spin–orbit coupling is left out, which can move the gradients at and beside In. In our tests it moved some heavy elements' by next to nothing, and Bi's in Bi₂Se₃ by over half."], "caution": "Some of these results are doubtful; see the notes after them.", "structure": {"cell": {"a": 4.457, "b": 4.71, "c": 8.473}, "sites": [["Y", "2q", 0, 0, 0.2636], ["In", "1e", 0, 0.5, 0], ["In", "2t", 0.5, 0.5, 0.2585], ["Ge", "1b", 0.5, 0, 0], ["Ge", "1d", 0.5, 0, 0.5], ["Ge", "1g", 0, 0.5, 0.5]], "relaxed_in": "r²SCAN", "starting_structure": "a guess, made by putting other elements into a known structure and scaling its cell"}, "values": {"sites": {"Y": {"Vzz_1e21_V_per_m2": 1.91, "asymmetry": 0.66}, "In1": {"Vzz_1e21_V_per_m2": -9.61, "asymmetry": 0.89, "Vzz_axis": "along c", "isotope": "115In", "quadrupole_coupling_size_MHz": 179, "highest_NQR_line_MHz": 27.9}, "In2": {"Vzz_1e21_V_per_m2": 8.23, "asymmetry": 0.51, "Vzz_axis": "along c", "isotope": "115In", "quadrupole_coupling_size_MHz": 154, "highest_NQR_line_MHz": 25.1}, "Ge1": {"Vzz_1e21_V_per_m2": 13.1, "asymmetry": 0.03, "isotope": "73Ge", "quadrupole_coupling_size_MHz": 62.1, "highest_NQR_line_MHz": 10.4}, "Ge2": {"Vzz_1e21_V_per_m2": 15.9, "asymmetry": 0.12, "isotope": "73Ge", "quadrupole_coupling_size_MHz": 75.2, "highest_NQR_line_MHz": 12.5}, "Ge3": {"Vzz_1e21_V_per_m2": 10.5, "asymmetry": 0.29, "isotope": "73Ge", "quadrupole_coupling_size_MHz": 49.9, "highest_NQR_line_MHz": 8.26}}}, "ground_state": {"method": "r²SCAN", "program": "dft", "energy_above_hull_meV_per_atom": 80, "magnetic_order": "none"}, "notes_on_the_results": {"notes": ["By Löwdin's projections, In1's p orbital along the axis of Vzz holds 0.75 electrons, and the two across it 0.62 each on average; In2's p orbital along the axis of Vzz holds 0.56 electrons, and the two across it 0.69 each on average. These counts move charge from anions to cations, so they compare only between sites with like neighbours, and to about 0.03 electron. In our tests an imbalance of under 0.2 electron followed the gradient poorly.", "At Y, Ge1, Ge2 and Ge3, a coarser mesh of k-points may change the gradient by up to a quarter, or by 0.04 × 10²¹ V/m² where it is small.", "Where the asymmetry is near 1, Vzz's sign and axis say little."]}, "run_times": {"this_property": ["r²SCAN single point with electric field gradients, 2 runs (8 atoms): 12 s (980 k-points) and 20 s (2,184 k-points) on 16 vCPUs (AMD EPYC).", "r²SCAN single point (8 atoms, 500 k-points): 28 s on 4 vCPUs (AMD EPYC).", "Together these used 10 vCPU-minutes."]}}